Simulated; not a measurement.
{"formula": "Lu2Ti2O7", "space_group": "C2/m", "property": "Seebeck coefficient against doping and temperature", "of": {"carriers": "holes"}, "method": {"name": "Boltzmann equation at a constant relaxation time, on r²SCAN's bands with spin–orbit coupling", "program": "The DFT code and BoltzTraP2 26.3.1", "known_error": "In our only tests with gaps over 1 eV in r²SCAN, on three oxides and TiCoSb, whose gaps reach 2.2 eV, it fell short of all 14 measured coefficients, typically by a third."}, "notes": ["r²SCAN puts lutetium's filled 4f level too high, which may make the holes too heavy. In our tests on 66 wide-gap oxides of Lu, their conductivity mass in r²SCAN was typically 1.5 times that on HSE06's bands, and in 20 it was over twice that.", "BoltzTraP2 interpolated the bands from 149 k-points that symmetry leaves distinct, and misses further points near the edges by about 1 meV.", "Each mass is that of one parabolic band with as many holes and the same conductivity or Seebeck coefficient.", "The values without an axis are for grains of all orientations side by side. In so low a symmetry the axes are the conductivity's principal ones, which are found anew at each doping and temperature.", "While one sign of carrier conducts, the coefficient depends on how the relaxation time changes with energy, and not on its length. The second set of values has scattering in proportion to the density of states, which in doped crystals missed measurements by more, nearly always falling short, and sometimes had the wrong sign.", "Doping only moves the Fermi level in the static crystal's bands, which is crude at 10²¹ per cm³. Phonon drag and polarons are left out, and whether the crystal can be so doped or so heated isn't calculated.", "The remaining notes are on the crystal's structure and ground state.", "In a wide-gap oxide of Ti, V, Nb, Ta, Mo or W, the gap in r²SCAN is typically 0 to 15% below the measured edge of absorption, by our tests."], "caution": "Some of these results are doubtful; see the notes after them.", "values": {"net_doping_per_cm3": [1e+18, 1e+19, 1e+20, 1e+21], "seebeck_coefficient_microvolt_per_K": {"300 K": [622, 425, 240, 108], "600 K": [759, 560, 364, 182], "900 K": [824, 626, 428, 236]}, "seebeck_coefficient_with_scattering_by_density_of_states_microvolt_per_K": {"300 K": [528, 332, 145, -1], "600 K": [660, 462, 266, 82], "900 K": [734, 536, 338, 145]}, "seebeck_coefficient_by_axis_microvolt_per_K": {"best conducting": {"300 K": [611, 414, 229, 98], "600 K": [747, 549, 353, 172], "900 K": [812, 614, 416, 223]}, "second": {"300 K": [633, 436, 252, 106], "600 K": [760, 562, 366, 181], "900 K": [825, 627, 429, 237]}, "third": {"300 K": [638, 442, 261, 142], "600 K": [789, 591, 395, 212], "900 K": [850, 652, 454, 261]}}, "conductivity_over_relaxation_time_1e18_per_ohm_m_s": {"300 K": [0.012, 0.12, 1.1, 7.3], "600 K": [0.0052, 0.052, 0.5, 4.1], "900 K": [0.003, 0.03, 0.29, 2.6]}, "conductivity_over_relaxation_time_by_axis_1e18_per_ohm_m_s": {"best conducting": {"300 K": [0.02, 0.2, 1.8, 11], "600 K": [0.0079, 0.079, 0.77, 6.0], "900 K": [0.0043, 0.043, 0.42, 3.7]}, "second": {"300 K": [0.01, 0.1, 0.99, 7.2], "600 K": [0.0049, 0.048, 0.47, 3.8], "900 K": [0.0028, 0.028, 0.28, 2.5]}, "third": {"300 K": [0.005, 0.05, 0.47, 3.7], "600 K": [0.0027, 0.027, 0.27, 2.3], "900 K": [0.0018, 0.018, 0.18, 1.7]}}, "fermi_level_below_the_valence_band_top_eV": {"300 K": [-0.12, -0.06, 0.01, 0.09], "600 K": [-0.33, -0.22, -0.1, 0.03], "900 K": [-0.58, -0.4, -0.23, -0.04]}, "conductivity_mass_in_electron_masses": {"300 K": [2.4, 2.4, 2.6, 3.9], "600 K": [5.4, 5.5, 5.6, 6.9], "900 K": [9.5, 9.5, 9.7, 11]}, "seebeck_mass_in_electron_masses": {"300 K": [2.7, 2.7, 2.9, 4.0], "600 K": [3.9, 3.9, 3.9, 4.1], "900 K": [4.3, 4.3, 4.3, 4.3]}, "highest_power_factor_over_relaxation_time_1e10_W_per_m_K2_s": {"300 K": 9.0, "600 K": 14, "900 K": 14}, "doping_at_that_power_factor_per_cm3": {"300 K": 6e+20, "600 K": 1e+21, "900 K": 1e+21}, "seebeck_coefficient_at_that_power_factor_microvolt_per_K": {"300 K": 133, "600 K": 182, "900 K": 236}, "gap_of_these_bands_eV": 4.01}, "structure": {"cell": {"a": 6.604, "b": 9.221, "c": 5.217, "beta": 100.91}, "sites": [["Lu", "4g", 0, 0.3115, 0], ["Ti", "4i", 0.2488, 0, 0.3995], ["O", "2c", 0, 0, 0.5], ["O", "4i", 0.4271, 0, 0.7246], ["O", "8j", 0.2315, 0.1658, 0.2053]], "relaxed_in": "r²SCAN", "starting_structure": "a calculated one from the Alexandria database"}, "ground_state": {"method": "r²SCAN", "program": "dft", "energy_above_hull_meV_per_atom": 21, "magnetic_order": "none"}, "notes_on_the_results": {"notes": ["The bands have a gap of 4.01 eV, against a gap of 4.13 eV without spin–orbit coupling.", "Within 0.3 eV of their top, the valence bands have maxima at the zone-boundary point k = (0, 1, 0.5) (one valley), at the zone-boundary point k = (0, 1, 0) (one valley, 0.07 eV lower), at the zone-boundary point k = (0.5, 0.5, −0.5) (2 valleys, 0.11 eV lower), at a point near k = (0.56, 0, 0.03) (2 valleys, 0.22 eV lower) and further off at other points. Here k is in the reciprocal axes of the conventional cell. Valleys with a barrier of under 15 meV between them count as one.", "The highest power factor is sought among the dopings of 10¹⁷ to 10²¹ per cm³ that give the coefficient the carriers' own sign, and leave the Fermi level within 0.5 eV of the gap. At 600 and 900 K it is still rising at one of those limits.", "The remaining notes are on the crystal's structure and ground state.", "The crystal lies 21 meV per atom above another structure of this formula, one built by analogy with a form of Tb₂Ti₂O₇, in space group P2_1."]}, "run_times": {"this_property": ["r²SCAN+SOC single point with band energies, 2 runs (11 atoms, 64 k-points): 16 s (bands at 77 k-points) and 22 s (bands at 108 k-points) on 16 vCPUs (AMD EPYC).", "BoltzTraP2, band interpolation and Boltzmann transport (11 atoms, 18 bands, 149 irreducible k-points): 6 s on 4 vCPUs (AMD EPYC).", "BoltzTraP2, band interpolation and search for valleys (11 atoms, 18 bands, 149 irreducible k-points): 2 s on 4 vCPUs (AMD EPYC).", "Together these used 11 vCPU-minutes."]}}